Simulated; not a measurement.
{"formula": "SrBi2", "space_group": "P2_1/m", "property": "plasma frequency and Fermi velocity", "method": {"name": "r²SCAN+rVV10", "program": "The DFT code and BoltzTraP2 26.3.1", "known_error": "In our tests on 28 metals, its plasma frequencies missed the measured ones by 13% in the median and were mostly too high, most of all in the magnets Fe and FeSn, at 1.7 and 2.6 times the measured."}, "notes": ["BoltzTraP2 interpolated the bands from 5784 irreducible k-points. The sums over the Fermi surface are at 300 K, without spin–orbit coupling. The plasma frequency is Drude's, unscreened. All electrons are taken to have one mean free path λ, which isn't calculated. Correlations that make electrons heavier are left out."], "caution": "The crystal's structure or ground state is in some doubt; see the notes after the results.", "values": {"plasma_frequency_eV": 2.15, "rms_fermi_velocity_1e5_m_per_s": 5.05, "resistivity_times_mean_free_path_1e-16_ohm_m2": 59.2, "lowest_plasma_frequency_eV": 1.27, "highest_plasma_frequency_eV": 2.72, "resistivity_times_mean_free_path_along_best_axis_1e-16_ohm_m2": 40.9, "resistivity_times_mean_free_path_along_worst_axis_1e-16_ohm_m2": 137}, "structure": {"cell": {"a": 4.953, "b": 4.569, "c": 9.23, "beta": 103.8}, "sites": [["Sr", "2e", 0.0879, 0.25, 0.2037], ["Bi", "2e", 0.4493, 0.25, 0.88], ["Bi", "2e", 0.7014, 0.25, 0.4804]], "relaxed_in": "r²SCAN+rVV10", "starting_structure": "a calculated one, made by putting other elements into a structure from the Materials Project or the Crystallography Open Database and relaxing it with the learned potential PET-OMat"}, "ground_state": {"method": "r²SCAN+rVV10", "program": "dft", "energy_above_hull_meV_per_atom": 0, "magnetic_order": "none"}, "notes_on_the_results": {"notes": ["The plasma frequency is 2.72 eV along b, 2.21 at 7° from a and 1.27 at 7° from the normal to the ab plane, with a root mean square of 2.15. On their own k-mesh, these sums have 0.23 states per eV and atom at the Fermi level.", "The resistivity times λ is 40.9 × 10⁻¹⁶ Ω m² along b, 52.8 at 3° from a and 137 at 3° from the normal to the ab plane, with a harmonic mean of 59.2.", "The remaining notes are on the crystal's structure and ground state.", "Only estimates put some other structures of this formula higher, so one may still be lower. They rest partly on a stored DFT result in the DFT code's r²SCAN, shifted by a fit to the scale of the DFT code's r²SCAN+rVV10, and partly on a structure that a learned potential relaxed, and DFT didn't.", "Spin–orbit coupling takes the ground state's density of states at the Fermi level from 0.23 to 0.32 per eV per atom."]}, "run_times": {"this_property": ["r²SCAN+rVV10 single point with band energies, 9 runs (6 atoms, 252 k-points): from 10 s (bands at 117 k-points) to 51 s (bands at 2,892 k-points) on 16 vCPUs (AMD EPYC), summing to 3.6 min.", "BoltzTraP2, band interpolation and Boltzmann transport, 4 runs (6 atoms): from 3 s (4 bands, 117 irreducible k-points) to 23 s (5 bands, 2,116 irreducible k-points) on 4 vCPUs (AMD EPYC), summing to 35 s.", "BoltzTraP2, band interpolation and Boltzmann transport (6 atoms, 5 bands, 5,784 irreducible k-points): 79 s on 32 vCPUs (Intel Xeon).", "r²SCAN+rVV10 single point with band energies (6 atoms, 252 k-points, bands at 320 k-points): 13 s on 16 vCPUs (AMD EPYC).", "Together these used 1.8 vCPU-hours."]}}